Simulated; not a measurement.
{"series": "Ions by the loss of X from Rh(O)X, in the gas", "what_changes": "the ligand X", "about": "These values are gathered from the members' own records, and the series may have further members that aren't given here. A pair of members is compared in the methods that have both. The methods disagree on it if two put it in opposite orders, each by more than any stated margin, and it's otherwise too close to tell if one is within that margin. Signs are counted likewise. A percentage is null where the mean size is within the margin. Agreement between methods doesn't show that they're right.", "quantities": [{"quantity": "the threshold at 0 K of dissociative attachment, with the electron on what is lost, in eV", "methods_and_checks": ["A threshold is the least energy that an electron has to bring for the parts at rest, with no barrier or resonance calculated, and a negative one means that the step gives out energy. Single points in PySCF, in a triple-zeta basis with diffuse functions (quadruple zeta for CCSD(T)), on ωB97X-D3(BJ) structures, with a shared spin–orbit shift and, unless the value is vertical, zero-point energy. A member may never have been made. Each ion has the lowest form that any start reached. Other isomers weren't searched for, and may lie lower. Thresholds of attachment aren't checked against measurements."], "members": [{"member": "e⁻ + Rh(O)H → RhO + H⁻ (X = H)", "ωB97M-V": 1.69, "PBE0-D3(BJ)": 1.86, "r²SCAN-D4": 2.02, "B2GP-PLYP-D3(BJ)": 1.97, "CCSD(T)": 1.87}, {"member": "e⁻ + RhOF → RhO + F⁻ (X = F)", "ωB97M-V": 0.79, "PBE0-D3(BJ)": 0.78, "r²SCAN-D4": 0.87, "B2GP-PLYP-D3(BJ)": 0.62, "CCSD(T)": 0.79}, {"member": "e⁻ + RhOCl → RhO + Cl⁻ (X = Cl)", "ωB97M-V": -0.37, "PBE0-D3(BJ)": -0.25, "r²SCAN-D4": -0.09, "B2GP-PLYP-D3(BJ)": -0.25, "CCSD(T)": -0.21}, {"member": "e⁻ + RhOBr → RhO + Br⁻ (X = Br)", "ωB97M-V": -0.59, "PBE0-D3(BJ)": -0.45, "r²SCAN-D4": -0.3, "B2GP-PLYP-D3(BJ)": -0.4, "CCSD(T)": -0.44}, {"member": "e⁻ + RhOI → RhO + I⁻ (X = I)", "ωB97M-V": -0.81, "PBE0-D3(BJ)": -0.63, "r²SCAN-D4": -0.48, "B2GP-PLYP-D3(BJ)": -0.5, "CCSD(T)": -0.62}, {"member": "e⁻ + RhO(OH) → RhO + OH⁻ (X = OH, hydroxo)", "ωB97M-V": 1.33, "PBE0-D3(BJ)": 1.46, "r²SCAN-D4": 1.67, "B2GP-PLYP-D3(BJ)": 1.32, "CCSD(T)": 1.46}], "agreement": {"margin": 0.05, "all methods": {"on_each_member's_sign": {"agree": 6, "disagree": 0}, "on_each_pair's_order": {"agree": 15, "disagree": 0}}, "PBE0-D3(BJ) against ωB97M-V": {"on_each_member's_sign": {"agree": 6, "disagree": 0}, "on_each_pair's_order": {"agree": 15, "disagree": 0}, "mean_difference": 0.122, "mean_absolute_difference_as_percent_of_the_mean_size": 13.4, "mean_absolute_difference_in_changes_between_members_as_percent_of_their_mean_size": 5.7}, "r²SCAN-D4 against ωB97M-V": {"on_each_member's_sign": {"agree": 6, "disagree": 0}, "on_each_pair's_order": {"agree": 15, "disagree": 0}, "mean_difference": 0.275, "mean_absolute_difference_as_percent_of_the_mean_size": 29.6, "mean_absolute_difference_in_changes_between_members_as_percent_of_their_mean_size": 7.7}, "B2GP-PLYP-D3(BJ) against ωB97M-V": {"on_each_member's_sign": {"agree": 6, "disagree": 0}, "on_each_pair's_order": {"agree": 15, "disagree": 0}, "mean_difference": 0.12, "mean_absolute_difference_as_percent_of_the_mean_size": 19.4, "mean_absolute_difference_in_changes_between_members_as_percent_of_their_mean_size": 17.2}, "CCSD(T) against ωB97M-V": {"on_each_member's_sign": {"agree": 6, "disagree": 0}, "on_each_pair's_order": {"agree": 15, "disagree": 0}, "mean_difference": 0.135, "mean_absolute_difference_as_percent_of_the_mean_size": 14.5, "mean_absolute_difference_in_changes_between_members_as_percent_of_their_mean_size": 5.7}}}, {"quantity": "the threshold at 0 K of dissociative ionisation, in eV", "methods_and_checks": ["A threshold is the least energy that an electron has to bring for the parts at rest, with no barrier or resonance calculated, and a negative one means that the step gives out energy. Single points in PySCF, in a triple-zeta basis with diffuse functions (quadruple zeta for CCSD(T)), on ωB97X-D3(BJ) structures, with a shared spin–orbit shift and, unless the value is vertical, zero-point energy. A member may never have been made. Each ion has the lowest form that any start reached. Other isomers weren't searched for, and may lie lower. The check that follows covers only the members that are marked as within it. On 16 measured thresholds of dissociative ionisation (of halomethanes, three hydrides and three carbonyls), ωB97M-V is off by a mean of 0.25 eV (2.1%), which passes the limit of 3% that was set beforehand, as do its trends."], "members": [{"member": "e⁻ + Rh(O)H → RhO⁺ + H + 2 e⁻ (X = H)", "ωB97M-V": 11.05, "PBE0-D3(BJ)": 11.18, "r²SCAN-D4": 11.54, "B2GP-PLYP-D3(BJ)": 11.16, "CCSD(T)": 11.24}, {"member": "e⁻ + RhOF → RhO⁺ + F + 2 e⁻ (X = F)", "ωB97M-V": 12.72, "PBE0-D3(BJ)": 12.73, "r²SCAN-D4": 12.99, "B2GP-PLYP-D3(BJ)": 12.66, "CCSD(T)": 12.78}, {"member": "e⁻ + RhOCl → RhO⁺ + Cl + 2 e⁻ (X = Cl)", "ωB97M-V": 11.82, "PBE0-D3(BJ)": 12.01, "r²SCAN-D4": 12.32, "B2GP-PLYP-D3(BJ)": 11.94, "CCSD(T)": 11.95}, {"member": "e⁻ + RhOBr → RhO⁺ + Br + 2 e⁻ (X = Br)", "ωB97M-V": 11.24, "PBE0-D3(BJ)": 11.55, "r²SCAN-D4": 11.86, "B2GP-PLYP-D3(BJ)": 11.52, "CCSD(T)": 11.47}, {"member": "e⁻ + RhOI → RhO⁺ + I + 2 e⁻ (X = I)", "ωB97M-V": 10.71, "PBE0-D3(BJ)": 11.07, "r²SCAN-D4": 11.36, "B2GP-PLYP-D3(BJ)": 11.09, "CCSD(T)": 10.96}, {"member": "e⁻ + RhO(OH) → RhO⁺ + OH + 2 e⁻ (X = OH, hydroxo)", "ωB97M-V": 11.63, "PBE0-D3(BJ)": 11.77, "r²SCAN-D4": 12.12, "B2GP-PLYP-D3(BJ)": 11.74, "CCSD(T)": 11.88}], "agreement": {"margin": 0.05, "all methods": {"on_each_member's_sign": {"agree": 6, "disagree": 0}, "on_each_pair's_order": {"agree": 15, "disagree": 0}}, "PBE0-D3(BJ) against ωB97M-V": {"on_each_member's_sign": {"agree": 6, "disagree": 0}, "on_each_pair's_order": {"agree": 15, "disagree": 0}, "mean_difference": 0.19, "mean_absolute_difference_as_percent_of_the_mean_size": 1.6, "mean_absolute_difference_in_changes_between_members_as_percent_of_their_mean_size": 18.4}, "r²SCAN-D4 against ωB97M-V": {"on_each_member's_sign": {"agree": 6, "disagree": 0}, "on_each_pair's_order": {"agree": 15, "disagree": 0}, "mean_difference": 0.503, "mean_absolute_difference_as_percent_of_the_mean_size": 4.4, "mean_absolute_difference_in_changes_between_members_as_percent_of_their_mean_size": 18.0}, "B2GP-PLYP-D3(BJ) against ωB97M-V": {"on_each_member's_sign": {"agree": 6, "disagree": 0}, "on_each_pair's_order": {"agree": 15, "disagree": 0}, "mean_difference": 0.157, "mean_absolute_difference_as_percent_of_the_mean_size": 1.5, "mean_absolute_difference_in_changes_between_members_as_percent_of_their_mean_size": 21.3}, "CCSD(T) against ωB97M-V": {"on_each_member's_sign": {"agree": 6, "disagree": 0}, "on_each_pair's_order": {"agree": 15, "disagree": 0}, "mean_difference": 0.185, "mean_absolute_difference_as_percent_of_the_mean_size": 1.6, "mean_absolute_difference_in_changes_between_members_as_percent_of_their_mean_size": 10.6}}}, {"quantity": "the threshold at 0 K of dissociative attachment, with the electron on what remains, in eV", "methods_and_checks": ["A threshold is the least energy that an electron has to bring for the parts at rest, with no barrier or resonance calculated, and a negative one means that the step gives out energy. Single points in PySCF, in a triple-zeta basis with diffuse functions (quadruple zeta for CCSD(T)), on ωB97X-D3(BJ) structures, with a shared spin–orbit shift and, unless the value is vertical, zero-point energy. A member may never have been made. Each ion has the lowest form that any start reached. Other isomers weren't searched for, and may lie lower. Thresholds of attachment aren't checked against measurements."], "members": [{"member": "e⁻ + Rh(O)H → RhO⁻ + H (X = H)", "note": "In the reference determinant of CCSD(T), RhO⁻ is a mixture of spins (⟨S²⟩ is 2.23, against 2.00 for a pure triplet), which makes CCSD(T) less sure.", "ωB97M-V": 1.25, "PBE0-D3(BJ)": 1.13, "r²SCAN-D4": 1.17, "B2GP-PLYP-D3(BJ)": 1.03, "CCSD(T)": 1.04}, {"member": "e⁻ + RhOF → RhO⁻ + F (X = F)", "note": "In the reference determinant of CCSD(T), RhO⁻ is a mixture of spins (⟨S²⟩ is 2.23, against 2.00 for a pure triplet), which makes CCSD(T) less sure.", "ωB97M-V": 2.92, "PBE0-D3(BJ)": 2.69, "r²SCAN-D4": 2.62, "B2GP-PLYP-D3(BJ)": 2.53, "CCSD(T)": 2.57}, {"member": "e⁻ + RhOCl → RhO⁻ + Cl (X = Cl)", "note": "In the reference determinant of CCSD(T), RhO⁻ is a mixture of spins (⟨S²⟩ is 2.23, against 2.00 for a pure triplet), which makes CCSD(T) less sure.", "ωB97M-V": 2.02, "PBE0-D3(BJ)": 1.96, "r²SCAN-D4": 1.95, "B2GP-PLYP-D3(BJ)": 1.81, "CCSD(T)": 1.75}, {"member": "e⁻ + RhOBr → RhO⁻ + Br (X = Br)", "note": "In the reference determinant of CCSD(T), RhO⁻ is a mixture of spins (⟨S²⟩ is 2.23, against 2.00 for a pure triplet), which makes CCSD(T) less sure.", "ωB97M-V": 1.44, "PBE0-D3(BJ)": 1.5, "r²SCAN-D4": 1.49, "B2GP-PLYP-D3(BJ)": 1.39, "CCSD(T)": 1.26}, {"member": "e⁻ + RhOI → RhO⁻ + I (X = I)", "note": "In the reference determinant of CCSD(T), RhO⁻ is a mixture of spins (⟨S²⟩ is 2.23, against 2.00 for a pure triplet), which makes CCSD(T) less sure.", "ωB97M-V": 0.91, "PBE0-D3(BJ)": 1.02, "r²SCAN-D4": 0.99, "B2GP-PLYP-D3(BJ)": 0.96, "CCSD(T)": 0.76}, {"member": "e⁻ + RhO(OH) → RhO⁻ + OH (X = OH, hydroxo)", "note": "In the reference determinant of CCSD(T), RhO⁻ is a mixture of spins (⟨S²⟩ is 2.23, against 2.00 for a pure triplet), which makes CCSD(T) less sure.", "ωB97M-V": 1.83, "PBE0-D3(BJ)": 1.72, "r²SCAN-D4": 1.75, "B2GP-PLYP-D3(BJ)": 1.61, "CCSD(T)": 1.68}], "agreement": {"margin": 0.05, "all methods": {"on_each_member's_sign": {"agree": 6, "disagree": 0}, "on_each_pair's_order": {"agree": 15, "disagree": 0}}, "PBE0-D3(BJ) against ωB97M-V": {"on_each_member's_sign": {"agree": 6, "disagree": 0}, "on_each_pair's_order": {"agree": 15, "disagree": 0}, "mean_difference": -0.0583, "mean_absolute_difference_as_percent_of_the_mean_size": 6.7, "mean_absolute_difference_in_changes_between_members_as_percent_of_their_mean_size": 18.0}, "r²SCAN-D4 against ωB97M-V": {"on_each_member's_sign": {"agree": 6, "disagree": 0}, "on_each_pair's_order": {"agree": 15, "disagree": 0}, "mean_difference": -0.0667, "mean_absolute_difference_as_percent_of_the_mean_size": 6.4, "mean_absolute_difference_in_changes_between_members_as_percent_of_their_mean_size": 18.0}, "B2GP-PLYP-D3(BJ) against ωB97M-V": {"on_each_member's_sign": {"agree": 6, "disagree": 0}, "on_each_pair's_order": {"agree": 15, "disagree": 0}, "mean_difference": -0.173, "mean_absolute_difference_as_percent_of_the_mean_size": 11.0, "mean_absolute_difference_in_changes_between_members_as_percent_of_their_mean_size": 21.3}, "CCSD(T) against ωB97M-V": {"on_each_member's_sign": {"agree": 6, "disagree": 0}, "on_each_pair's_order": {"agree": 15, "disagree": 0}, "mean_difference": -0.218, "mean_absolute_difference_as_percent_of_the_mean_size": 12.6, "mean_absolute_difference_in_changes_between_members_as_percent_of_their_mean_size": 10.9}}}]}